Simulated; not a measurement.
{"material": "amorphous Zr₅₃Sr₄₇ oxynitride with 17% N", "family": "amorphous high-κ oxides", "design": {"base": "Zr", "second": "Sr", "second_percent": 47, "third": null, "third_percent": 0, "fourth": null, "fourth_percent": 0, "nitrogen": 17}, "nominal_atomic_percent": {"N": 9.95, "O": 48.56, "Sr": 19.5, "Zr": 21.99}, "method": "One cell of this glass, which learned potentials quenched from the melt and DFT then relaxed. One cell's values scatter about the glass's. Springs kept the hot anions from pairing. So fast a quench leaves more disorder than a real glass has, and the composition may really crystallise or unmix. VASP then calculated the cells in r²SCAN+rVV10 at one k-point, without spin. A learned potential proposes how the ions follow a strain or a field, and directions in which it slides are pinned. That can leave one cell's modulus a fifth too high. The moduli are Voigt's averages, an upper bound. Neighbours are counted within 1.32 times the cation's usual distance to its three nearest anions, and their means are over the cations. The mean bond length averages each kind of bond's median. The formation energy is from the elements' crystals and molecules, with no correction. The electrons' responses are plain r²SCAN's. The spectrum is of independent electrons on a finer mesh, with the empty bands raised by HSE06's shift. Tauc's line is fitted where α is 30,000 to 200,000 per cm, and no gap is given where it ends well below the cells' lowest transitions. The index is at 633 nm, from ε∞ in a finite field, with that spectrum's dispersion.", "check_against_measurements": {"summary": "Against measurements on dense films and bulk glasses of oxides and oxynitrides, this method's mean error, and its root-mean-square error in a change, were: density 1% low and 5% (45 cases); Young's modulus 18% low and 21% (29 cases); index 1% high and 3% (34 cases); dielectric constant κ 3% low and 37% (76 cases); Tauc gap 13% low and 23% (31 cases, and 1 with no value). Over amorphous materials of all sorts, they were 1% high and 2% for 50 bond lengths, and 1% high and 13% for 53 coordination numbers. No formation energy or thermal conductivity was compared.", "properties": {"density": {"bar": "met", "least_change_taken_as_resolved": "12%"}, "Young's modulus": {"bar": "missed, with an error in a change of 21% (23% among films), against a bar of 11% and 64% for predicting no change", "least_change_taken_as_resolved": "26%"}, "refractive index": {"bar": "missed, with an error in a change of 4.1% among films, against a bar of 3.5% and 19% for predicting no change", "least_change_taken_as_resolved": "7%"}, "dielectric constant κ": {"bar": "missed, with an error in a change of 37% (45% among films), against a bar of 15% and 90% for predicting no change", "least_change_taken_as_resolved": "57%"}, "Tauc gap": {"bar": "missed, with an error in a change of 23%, against a bar of 9% and 39% for predicting no change", "least_change_taken_as_resolved": "26%"}, "mean bond length": {"bar": "missed, with an error in a change of 2.7% among films, against a bar of 2% and 22% for predicting no change", "least_change_taken_as_resolved": "4%"}, "mean coordination number": {"bar": "missed, with an error in a change of 13% (15% among films), against a bar of 10% and 69% for predicting no change", "least_change_taken_as_resolved": "17%"}}}, "known_limit": "In the comparison with measurements, five of nine films with much La or Zr had a calculated κ of 1.6 to 1.8 times the measured one, though two of LaLuO₃ had a third too little. So a rise in κ that comes from adding either may not be real.", "atoms_in_the_cell": {"N": 10, "O": 48, "Sr": 19, "Zr": 22}, "density_g_per_cm3": 4.843, "youngs_modulus_gpa": 78.303, "mean_coordination": 5.878, "mean_bond_length_angstrom": 2.329, "formation_energy_ev_per_atom": -3.078, "static_dielectric_constant": 17.557, "refractive_index": 2.081, "tauc_gap_ev": 3.768, "bulk_modulus_gpa": 80.613, "shear_modulus_gpa": 29.259, "electronic_dielectric_constant": 4.13, "hse06_gap_between_levels_at_gamma_ev": 3.483, "failures": [], "structure_from_the_learned_potential": {"cubic_cell_side_angstrom": 11.679, "positions_angstrom": {"N": [[6.069, 8.119, 5.438], [9.199, 4.567, 10.072], [9.133, 7.762, 10.37], [8.736, 10.662, 0.304], [4.115, 8.209, 7.865], [7.021, 4.564, 4.336], [4.321, 2.419, 4.424], [11.103, 4.082, 5.843], [3.779, 11.63, 2.924], [10.667, 0.536, 5.713]], "O": [[0.129, 6.771, 10.641], [0.773, 2.799, 8.404], [6.218, 5.174, 1.764], [3.673, 10.468, 5.794], [0.484, 2.07, 3.224], [3.699, 2.016, 10.674], [8.174, 2.585, 6.176], [8.467, 10.902, 6.812], [1.28, 11.18, 4.418], [3.688, 8.509, 3.4], [6.381, 8.818, 11.278], [3.431, 6.433, 9.998], [11.45, 4.212, 1.52], [6.638, 2.362, 10.982], [9.439, 3.809, 3.705], [0.757, 0.623, 11.377], [10.184, 1.459, 8.135], [8.71, 6.629, 4.992], [7.776, 5.033, 7.398], [0.976, 9.265, 10.026], [4.127, 11.54, 8.799], [3.692, 8.955, 11.058], [0.655, 0.021, 8.439], [3.45, 4.245, 1.769], [9.13, 0.499, 3.565], [9.926, 10.118, 9.331], [8.985, 5.134, 1.241], [11.095, 10.369, 2.512], [8.763, 2.414, 1.345], [2.533, 6.997, 5.823], [7.035, 11.602, 10.059], [1.846, 1.919, 5.975], [9.637, 1.663, 10.757], [3.526, 4.569, 7.382], [6.328, 6.244, 10.011], [6.186, 2.616, 2.271], [5.687, 2.171, 8.214], [11.178, 9.181, 7.112], [6.808, 8.871, 8.661], [1.128, 7.042, 8.235], [0.093, 3.283, 10.832], [0.687, 5.673, 3.743], [6.572, 11.614, 1.676], [1.537, 7.833, 1.092], [6.59, 0.154, 4.828], [4.58, 5.77, 4.192], [7.017, 8.026, 2.576], [9.962, 6.765, 7.952]], "Sr": [[2.64, 11.142, 10.55], [7.446, 6.838, 0.536], [5.032, 4.257, 11.351], [1.747, 2.603, 0.905], [11.619, 6.891, 5.913], [2.727, 6.43, 2.687], [11.571, 4.942, 9.009], [8.421, 10.096, 2.639], [2.463, 4.283, 5.299], [5.79, 10.645, 7.181], [11.052, 6.564, 1.19], [8.25, 8.339, 6.689], [8.172, 2.604, 8.777], [3.038, 2.207, 8.128], [5.15, 9.521, 1.563], [1.97, 9.802, 7.589], [5.749, 3.791, 6.447], [1.88, 9.838, 2.594], [11.06, 10.409, 0.073]], "Zr": [[7.825, 3.931, 2.415], [8.313, 6.067, 9.173], [6.645, 6.737, 4.074], [11.371, 3.93, 3.543], [8.479, 0.773, 5.439], [9.94, 3.571, 0.07], [10.477, 11.049, 7.53], [5.589, 0.906, 3.225], [11.193, 0.324, 3.725], [7.887, 0.829, 0.245], [5.392, 1.177, 9.854], [11.592, 2.234, 6.627], [3.019, 6.507, 7.855], [8.025, 9.666, 10.327], [8.735, 4.622, 5.561], [1.99, 7.707, 10.822], [2.979, 0.487, 4.743], [4.092, 8.384, 5.373], [5.207, 8.006, 9.712], [4.919, 4.014, 3.156], [11.493, 1.538, 9.796], [10.847, 8.139, 9.231]]}}, "structure_relaxed_by_dft": {"cubic_cell_side_angstrom": 11.623, "positions_angstrom": {"N": [[6.128, 8.129, 5.376], [9.193, 4.506, 10.013], [9.068, 7.711, 10.302], [8.664, 10.552, 0.336], [4.098, 8.133, 7.738], [6.975, 4.543, 4.331], [4.313, 2.471, 4.443], [11.073, 4.071, 5.812], [3.711, 0.038, 2.879], [10.617, 0.524, 5.704]], "O": [[0.102, 6.72, 10.625], [0.788, 2.763, 8.38], [6.195, 5.253, 1.819], [3.681, 10.365, 5.708], [0.526, 2.05, 3.261], [3.681, 1.972, 10.675], [8.164, 2.589, 6.187], [8.408, 10.857, 6.781], [1.278, 11.052, 4.455], [3.679, 8.512, 3.341], [6.317, 8.752, 11.19], [3.395, 6.384, 9.912], [11.399, 4.173, 1.513], [6.623, 2.352, 10.951], [9.374, 3.737, 3.685], [0.781, 0.551, 11.368], [10.153, 1.439, 8.126], [8.737, 6.598, 4.923], [7.734, 5.05, 7.344], [0.946, 9.195, 9.949], [4.157, 11.522, 8.679], [3.657, 8.909, 10.951], [0.685, 11.603, 8.412], [3.418, 4.281, 1.857], [9.114, 0.545, 3.545], [9.874, 10.07, 9.31], [8.952, 5.115, 1.238], [11.019, 10.261, 2.542], [8.704, 2.396, 1.35], [2.445, 6.944, 5.754], [7.026, 11.553, 9.987], [1.846, 1.889, 5.963], [9.613, 1.601, 10.738], [3.453, 4.54, 7.301], [6.287, 6.175, 9.967], [6.077, 2.692, 2.213], [5.656, 2.276, 8.246], [11.06, 9.116, 7.067], [6.775, 8.789, 8.589], [1.077, 7.035, 8.2], [0.14, 3.23, 10.809], [0.569, 5.719, 3.649], [6.527, 11.614, 1.683], [1.516, 7.833, 1.088], [6.541, 0.196, 4.779], [4.591, 5.906, 4.241], [7.057, 8.036, 2.53], [9.916, 6.688, 7.912]], "Sr": [[2.586, 11.038, 10.345], [7.434, 6.827, 0.519], [5.019, 4.207, 11.371], [1.808, 2.528, 0.953], [11.5, 6.843, 5.841], [2.67, 6.454, 2.7], [11.537, 4.898, 8.986], [8.39, 10.065, 2.687], [2.391, 4.227, 5.242], [5.76, 10.528, 7.088], [10.995, 6.544, 1.29], [8.256, 8.289, 6.668], [8.13, 2.564, 8.764], [3.051, 2.214, 8.086], [5.175, 9.497, 1.553], [1.905, 9.715, 7.371], [5.712, 3.869, 6.487], [1.908, 9.86, 2.503], [10.99, 10.295, 0.093]], "Zr": [[7.774, 3.925, 2.395], [8.279, 6.02, 9.137], [6.703, 6.736, 4.027], [11.3, 3.902, 3.521], [8.419, 0.784, 5.411], [9.915, 3.536, 0.084], [10.407, 10.996, 7.519], [5.512, 0.981, 3.196], [11.161, 0.298, 3.725], [7.857, 0.814, 0.242], [5.363, 1.169, 9.817], [11.54, 2.217, 6.614], [2.95, 6.466, 7.781], [7.969, 9.614, 10.26], [8.713, 4.578, 5.541], [1.958, 7.649, 10.759], [2.964, 0.46, 4.744], [4.129, 8.231, 5.299], [5.167, 7.924, 9.639], [4.912, 4.086, 3.232], [11.467, 1.496, 9.79], [10.801, 8.084, 9.174]]}}, "run_times": ["melt and quench on the learned potential PET-MAD-S 1.6 (with VASP's single points, to correct its pressure), 6 runs (99 to 101 atoms): 7,307 to 9,770 s each on 4 vCPUs (AMD EPYC).", "r²SCAN+rVV10 relaxation in VASP, 6 runs (99 to 101 atoms): 874 to 2,184 s each on 16 vCPUs (AMD EPYC, Intel Xeon).", "r²SCAN response to a field in VASP, 4 runs (99 to 101 atoms): 1,219 to 2,799 s each on 16 vCPUs (AMD EPYC, Intel Xeon).", "r²SCAN+rVV10 force constants in VASP, 4 runs (99 to 101 atoms): 681 to 936 s each on 16 vCPUs (AMD EPYC, Intel Xeon).", "r²SCAN+rVV10 elastic constants in VASP, 6 runs (99 to 101 atoms): 922 to 2,105 s each on 16 vCPUs (AMD EPYC, Intel Xeon).", "HSE06 levels in VASP, 4 runs (99 to 101 atoms): 349 to 664 s each on 16 vCPUs (AMD EPYC, Intel Xeon).", "r²SCAN optical spectrum in VASP, 4 runs (99 to 101 atoms): 1,043 to 1,577 s each on 16 vCPUs (AMD EPYC, Intel Xeon)."]}